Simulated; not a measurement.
{"material": "amorphous SiO₂/largely crystalline HfO₂ with an oxide layer of Zr, at 3.6×10¹⁴ cations/cm²", "family": "thinner and thicker dipole layers between amorphous silica and largely crystalline hafnia", "design": {"dopant": "Zr", "codopant": null, "share": 50, "cations": 4}, "added_cations_1e14_per_cm2": {"Zr": 3.63}, "method": "Learned potentials made this structure. NEP89 quenched the two films, and PET-MAD relaxed them, and then, with every mass set to 25 u, melted the middle of the stack at 5000 K, held it at 3200 K for 4.5 ps, cooled it to 1400 K in 9 ps and then to 100 K, and relaxed it. r²SCAN at 500 eV (PAW, Γ point, dipole correction) then relaxed it for up to 12 steps, towards 0.12 eV/Å. Atoms tagged 0 stayed where the potentials put them, and those tagged 2 moved as one body. The undoped stacks' and crystalline oxides' values were calculated beforehand in the DFT code, with the same PAW files. A threshold shift is the vacuum step of a blank, which is the same stack with a layer of HfO₂, less this stack's. The blank's layer has as many cations as this one. What HSE06 adds to the blank is taken from a blank with eight. No cell was tested for whether bonds still join the silica to the hafnia.", "check_against_measurements": "At this dose the method failed its check. With La, Al and Y, mean shifts from the blank were 0.165 V off, where predicting no shift gives 0.166, though the three came out in the measured order. From the stack with no layer, which wasn't the check's zero, they were 0.05 V off. The measured values were interpolated or scaled from other doses, and the other elements and quantities are unchecked at this one. No measured shift was compared for Zr.", "limits": "There is no silicon channel, gate metal or fixed charge, and the layer was put at the interface by hand. The potentials have no explicit long-range electrostatics. PET-MAD's energies favour large dipoles more than r²SCAN's do, so it probably exaggerates differences between layers. The slab's free faces can set its gap. The melt's height is fixed by an assumed volume for each oxide, which the added thickness mostly repeats.", "note": "This is one small glass. Its step scatters from glass to glass by 0.6 to 1.2 V, depending on the layer, so only the mean of many is a prediction. A state's shares are as the DFT code divides it among the atoms, and another division would give other shares.", "zero_of_the_shifts": "The blank only adds HfO₂ to HfO₂, which should shift nothing, yet its vacuum step lies 0.21 ± 0.05 V from that of the stack with no layer, for an unknown cause. So the zero of these shifts is unsure by about that much, and those from the blank were mostly more negative than the measured ones. This layer's mean shift is negative from the blank and positive from the stack with no layer, so the calculation doesn't show which way it moves a threshold.", "threshold_shift_of_all_cells_V": {"mean": -0.005, "standard_error": 0.066, "cells": 126, "mean_from_the_stack_with_no_layer": 0.207}, "r2SCAN": {"vacuum_step_hafnia_less_silica_eV": -1.824, "slab_gap_eV": 4.396, "highest_filled_state_shares": {"Si": 0.0, "O": 0.95, "Hf": 0.04, "Zr": 0.0}, "lowest_empty_state_shares": {"Si": 0.01, "O": 0.41, "Hf": 0.35, "Zr": 0.24}, "threshold_shift_V": -0.584, "largest_force_left_eV_per_angstrom": 0.072, "dopants": {"Zr": {"effective_coordination_number": 4.99, "oxygen_bond_angstrom": 2.07, "share_of_its_oxygens_on_Si": 0.37, "share_of_its_oxygens_on_Hf": 0.74}}, "Si_O_Si_bridges": 42, "oxygens_on_one_Si": 12, "O_O_bonds": 0}, "structure_from_the_learned_potentials": {"cell_angstrom": [10.5, 10.5, 28.0], "elements": "Si O O O O O Si O O O O O Si Si O Si O O O Si O O O Si O Si Si Si O O Si Si O Si Si Si O O O Si Si O Si O O Si O O O O O Si O Si O O O O Si O Si O Si O O O O O O O O O O O O O O O Hf Hf O O O O O Hf Hf Hf Hf O O O O O O O Hf O Hf Hf O Hf O Hf Hf O O O O O Hf O O O O O O Hf O O O Hf O O Hf Hf O Hf O O Hf O Hf Hf O Hf O O O O O O Hf Hf Zr O Zr O O O Zr O O Zr O O", "tags": "110111110011111110000100100001110110001000001000001010101010001011100111111222121221212111212211212222212221112112122112121111122212212211122211111111111111", "positions_angstrom": [[10.289, 2.926, 11.54], [1.346, 3.394, 11.521], [5.498, 1.942, 7.921], [5.554, 8.23, 12.223], [10.206, 2.244, 13.038], [3.731, 7.469, 10.338], [2.502, 6.78, 9.544], [8.65, 2.022, 15.46], [8.62, 5.064, 6.822], [3.021, 6.167, 8.128], [1.785, 0.331, 11.763], [9.161, 4.015, 11.161], [4.9, 8.518, 10.757], [5.297, 1.578, 13.292], [5.388, 4.861, 13.239], [8.579, 5.921, 13.801], [6.51, 4.649, 10.851], [2.45, 4.68, 5.919], [6.457, 4.384, 8.15], [3.416, 8.642, 6.383], [3.221, 0.674, 7.561], [8.246, 5.822, 9.419], [1.993, 8.897, 7.178], [6.089, 3.212, 7.099], [9.624, 4.689, 13.788], [8.752, 9.887, 7.444], [2.376, 6.126, 6.613], [6.188, 8.374, 7.934], [5.011, 3.895, 6.096], [3.592, 1.656, 10.026], [2.378, 4.612, 11.588], [3.282, 0.714, 11.331], [9.232, 0.253, 6.144], [8.048, 5.179, 10.912], [2.072, 5.865, 14.502], [0.744, 7.982, 7.705], [3.233, 3.182, 7.914], [9.786, 8.64, 7.616], [1.188, 7.697, 9.243], [7.53, 5.58, 7.938], [8.826, 3.444, 6.723], [0.48, 1.343, 7.762], [0.002, 1.269, 6.202], [3.533, 9.895, 5.352], [1.911, 5.598, 10.432], [3.462, 3.5, 6.315], [7.404, 2.807, 6.251], [4.726, 8.61, 7.316], [8.807, 0.345, 8.763], [3.287, 2.171, 5.408], [6.853, 8.463, 14.576], [3.953, 1.818, 8.463], [10.017, 9.964, 13.733], [2.821, 0.724, 5.955], [3.897, 4.129, 11.318], [9.991, 2.781, 5.795], [5.936, 0.109, 13.426], [9.069, 2.975, 8.265], [5.642, 9.002, 13.672], [6.768, 6.92, 7.515], [9.789, 1.638, 8.822], [0.836, 6.633, 6.775], [5.425, 4.047, 11.851], [7.237, 9.408, 7.27], [4.193, 9.946, 10.953], [10.206, 1.819, 10.356], [1.606, 9.963, 15.143], [3.229, 7.18, 5.702], [1.272, 0.677, 5.441], [8.113, 6.133, 12.239], [3.75, 1.395, 12.783], [6.014, 8.524, 9.559], [1.423, 3.291, 17.736], [9.283, 4.153, 16.801], [9.168, 1.935, 18.854], [10.104, 5.359, 22.599], [2.047, 5.365, 22.638], [7.615, 3.617, 20.83], [2.435, 1.69, 16.996], [0.899, 0.11, 22.218], [5.934, 2.52, 12.138], [10.142, 3.609, 20.641], [2.048, 8.858, 22.638], [6.217, 5.298, 18.771], [4.849, 5.371, 22.58], [9.817, 0.097, 18.319], [3.48, 8.864, 21.103], [10.204, 3.783, 18.557], [10.151, 3.325, 15.058], [6.267, 10.436, 16.55], [4.85, 1.87, 22.581], [1.194, 4.915, 15.514], [10.141, 7.111, 20.642], [4.89, 7.116, 20.621], [1.095, 0.598, 17.875], [6.208, 1.793, 18.257], [8.732, 5.367, 21.126], [9.338, 7.223, 14.362], [8.732, 1.867, 21.125], [0.9, 7.112, 22.22], [7.617, 7.119, 20.83], [6.14, 0.119, 22.213], [4.849, 8.868, 22.577], [2.489, 5.123, 17.24], [0.901, 3.61, 22.22], [2.361, 0.111, 20.82], [4.889, 3.614, 20.625], [3.849, 3.562, 16.852], [0.898, 5.609, 18.423], [3.682, 5.222, 18.952], [6.142, 3.618, 22.213], [6.426, 3.801, 16.718], [8.652, 7.159, 17.05], [7.289, 5.369, 22.643], [3.697, 1.817, 18.884], [2.364, 3.614, 20.823], [10.104, 8.867, 22.597], [7.216, 8.613, 16.508], [1.33, 2.076, 15.2], [2.051, 1.86, 22.638], [6.205, 8.675, 18.305], [6.142, 7.118, 22.21], [8.902, 5.394, 18.995], [3.829, 8.874, 19.041], [4.893, 7.067, 18.499], [7.628, 5.414, 17.286], [0.714, 8.306, 17.189], [3.481, 1.863, 21.106], [7.292, 1.87, 22.648], [7.614, 0.12, 20.831], [5.11, 3.516, 18.51], [7.289, 8.87, 22.644], [3.48, 5.366, 21.105], [5.018, 10.478, 18.418], [2.361, 7.114, 20.818], [8.732, 8.869, 21.124], [9.114, 8.875, 19.088], [3.538, 5.604, 15.208], [3.28, 7.084, 17.219], [4.888, 0.117, 20.624], [10.109, 1.861, 22.594], [10.14, 0.107, 20.639], [10.147, 7.21, 18.454], [0.985, 0.669, 13.574], [6.887, 1.798, 16.2], [5.502, 2.392, 14.714], [2.932, 8.73, 15.988], [5.977, 6.642, 16.644], [1.67, 7.415, 14.744], [4.284, 8.782, 14.554], [10.325, 8.684, 15.22], [2.174, 5.387, 12.989], [8.974, 9.796, 16.555], [5.418, 4.833, 15.153], [3.666, 0.026, 16.87], [7.427, 5.45, 14.908]]}, "structure_after_r2SCAN": {"cell_angstrom": [10.5, 10.5, 28.0], "elements": "Si O O O O O Si O O O O O Si Si O Si O O O Si O O O Si O Si Si Si O O Si Si O Si Si Si O O O Si Si O Si O O Si O O O O O Si O Si O O O O Si O Si O Si O O O O O O O O O O O O O O O Hf Hf O O O O O Hf Hf Hf Hf O O O O O O O Hf O Hf Hf O Hf O Hf Hf O O O O O Hf O O O O O O Hf O O O Hf O O Hf Hf O Hf O O Hf O Hf Hf O Hf O O O O O O Hf Hf Zr O Zr O O O Zr O O Zr O O", "tags": "110111110011111110000100100001110110001000001000001010101010001011100111111222121221212111212211212222212221112112122112121111122212212211122211111111111111", "positions_angstrom": [[10.555, 2.877, 11.442], [1.643, 3.236, 11.392], [5.498, 1.942, 7.921], [5.568, 8.033, 12.174], [10.468, 2.176, 12.926], [3.706, 7.482, 10.317], [2.491, 6.767, 9.535], [9.002, 1.86, 15.28], [8.62, 5.064, 6.822], [3.021, 6.167, 8.128], [1.905, 0.165, 11.611], [9.533, 4.055, 11.028], [4.948, 8.434, 10.732], [5.41, 1.377, 13.179], [5.602, 4.586, 13.085], [8.817, 5.797, 13.655], [6.849, 4.319, 10.778], [2.45, 4.68, 5.919], [6.457, 4.384, 8.15], [3.416, 8.642, 6.383], [3.221, 0.674, 7.561], [8.325, 5.816, 9.367], [1.993, 8.897, 7.178], [6.089, 3.212, 7.099], [9.934, 4.632, 13.627], [8.752, 9.887, 7.444], [2.376, 6.126, 6.613], [6.188, 8.374, 7.934], [5.011, 3.895, 6.096], [3.648, 1.625, 10.02], [2.627, 4.503, 11.422], [3.393, 0.619, 11.266], [9.232, 0.253, 6.144], [8.282, 5.074, 10.814], [2.382, 5.727, 14.352], [0.744, 7.982, 7.705], [3.233, 3.182, 7.914], [9.786, 8.64, 7.616], [1.169, 7.666, 9.246], [7.53, 5.58, 7.938], [8.826, 3.444, 6.723], [0.48, 1.343, 7.762], [0.002, 1.269, 6.202], [3.533, 9.895, 5.352], [1.981, 5.525, 10.389], [3.462, 3.5, 6.315], [7.404, 2.807, 6.251], [4.726, 8.61, 7.316], [8.807, 0.345, 8.763], [3.287, 2.171, 5.408], [7.062, 8.276, 14.391], [3.953, 1.818, 8.463], [10.263, 9.838, 13.579], [2.821, 0.724, 5.955], [4.154, 4.102, 11.049], [9.991, 2.781, 5.795], [6.018, -0.098, 13.32], [9.069, 2.975, 8.265], [5.764, 8.797, 13.609], [6.768, 6.92, 7.515], [9.789, 1.638, 8.822], [0.836, 6.633, 6.775], [5.633, 3.822, 11.672], [7.237, 9.408, 7.27], [4.389, 9.924, 10.909], [10.308, 1.748, 10.322], [1.902, 9.822, 14.952], [3.229, 7.18, 5.702], [1.272, 0.677, 5.441], [8.272, 6.027, 12.133], [3.812, 1.249, 12.774], [6.065, 8.441, 9.553], [1.805, 3.108, 17.592], [9.621, 3.98, 16.601], [9.54, 1.738, 18.618], [10.475, 5.164, 22.361], [2.418, 5.169, 22.401], [7.986, 3.421, 20.593], [2.777, 1.536, 16.781], [1.27, -0.086, 21.981], [5.97, 2.242, 11.931], [10.512, 3.413, 20.404], [2.419, 8.663, 22.401], [6.581, 5.099, 18.577], [5.219, 5.175, 22.342], [10.182, -0.098, 18.094], [3.85, 8.668, 20.866], [10.557, 3.598, 18.337], [10.471, 3.222, 14.86], [6.626, 10.248, 16.35], [5.221, 1.675, 22.344], [1.509, 4.749, 15.345], [10.512, 6.915, 20.405], [5.26, 6.92, 20.384], [1.468, 0.393, 17.645], [6.572, 1.596, 18.055], [9.103, 5.171, 20.889], [9.517, 7.132, 14.211], [9.102, 1.671, 20.888], [1.27, 6.916, 21.983], [7.988, 6.923, 20.593], [6.511, -0.077, 21.976], [5.219, 8.673, 22.34], [2.834, 4.938, 17.05], [1.271, 3.415, 21.983], [2.732, -0.085, 20.583], [5.26, 3.418, 20.388], [4.219, 3.399, 16.609], [1.232, 5.426, 18.202], [4.049, 5.012, 18.731], [6.512, 3.422, 21.976], [6.777, 3.59, 16.529], [8.989, 6.966, 16.852], [7.659, 5.173, 22.405], [4.06, 1.648, 18.661], [2.734, 3.418, 20.586], [10.475, 8.672, 22.36], [7.544, 8.416, 16.289], [1.628, 1.951, 15.041], [2.421, 1.665, 22.4], [6.546, 8.489, 18.091], [6.512, 6.923, 21.973], [9.254, 5.205, 18.776], [4.144, 8.707, 18.762], [5.246, 6.874, 18.268], [7.962, 5.22, 17.076], [1.065, 8.171, 17.011], [3.851, 1.668, 20.869], [7.662, 1.674, 22.411], [7.984, -0.075, 20.594], [5.472, 3.323, 18.29], [7.659, 8.674, 22.406], [3.85, 5.17, 20.868], [5.387, 10.306, 18.183], [2.731, 6.918, 20.581], [9.102, 8.674, 20.887], [9.464, 8.684, 18.858], [3.842, 5.452, 15.055], [3.586, 6.877, 17.069], [5.259, -0.079, 20.387], [10.479, 1.665, 22.357], [10.51, -0.088, 20.402], [10.481, 7.018, 18.237], [1.228, 0.549, 13.448], [7.24, 1.605, 15.987], [5.772, 2.204, 14.554], [3.125, 8.611, 16.02], [6.302, 6.445, 16.466], [1.934, 7.255, 14.608], [4.496, 8.558, 14.587], [10.632, 8.533, 14.997], [2.507, 5.223, 12.855], [9.308, 9.611, 16.351], [5.679, 4.598, 14.992], [4.029, -0.088, 16.651], [7.697, 5.247, 14.744]]}, "run_times": ["melt and quench of 2 cells with the learned potential PET-MAD, 64 runs (156 atoms): 1,876 to 5,556 s each on 4 vCPUs (AMD EPYC, Intel Xeon).", "r²SCAN relaxation, 128 runs (156 atoms): 100 to 693 s each on 16 vCPUs (AMD EPYC, Intel Xeon).", "HSE06 single point, 4 runs (156 atoms): 367 to 879 s each on 16 vCPUs (AMD EPYC, Intel Xeon)."]}